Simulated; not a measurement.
{"formula": "PtSn2", "space_group": "Fm-3m", "property": "dilute substitutional solute", "of": {"solute": "Te"}, "method": {"name": "r²SCAN supercell, relaxed in a fixed cell and corrected for its strain", "program": "dft", "known_error": "In pure non-magnetic metals, plain r²SCAN missed 22 measured heats of solution by 0.13 eV on average and up to 0.5, 32 changes of volume by 0.6 Å³ and up to 3.8, with transition metals' the worst, and 18 bindings with a vacancy by 0.07 eV and up to 0.2, and all three heats at saturation were 0.3 to 0.7 eV too high; no compound was checked."}, "notes": ["One atom of Te took the place of one of Sn or Pt in a supercell of 48 atoms that repeats every 11.2 Å, and the atoms were relaxed in the fixed cell. Each of two unlike sites was calculated.", "The values leave out spin–orbit coupling."], "caution": "Some of these results are doubtful; see the notes after them.", "structure": {"cell": {"a": 6.48}, "sites": [["Pt", "4a", 0, 0, 0], ["Sn", "8c", 0.25, 0.25, 0.25]], "relaxed_in": "r²SCAN", "starting_structure": "a measured one from the Crystallography Open Database"}, "values": {"replaces": "Sn", "heat_of_solution_from_its_element_eV": 0.93, "chemical_potential_of_the_replaced_atom_for_that_heat_from_its_element_eV": -0.07, "heat_of_solution_at_saturation_eV": 1.39, "change_of_volume_Å3_per_solute_atom": 5.2, "strongest_binding_with_a_neighbouring_vacancy_that_is_not_rare_at_that_chemical_potential_eV": 0.4, "that_vacancy_is_of": "Sn"}, "ground_state": {"method": "r²SCAN", "program": "dft", "energy_above_hull_meV_per_atom": 0, "magnetic_order": "none"}, "notes_on_the_results": {"notes": ["Its heat of solution on Sn is 0.93 eV, counted from trigonal Te (space group P3_121). That is for the growth of the host that favours the solute most, with a chemical potential, counted from the element at 0 K, of −0.07 eV for Sn, in equilibrium with solid Pt₂Sn₃ from the Materials Project. The heat would be 2.13 eV on Pt, in the growth that favours each. So those differences needn't be site preferences. The Te prefers the site of Sn to that of Pt by 1.34 eV where the host is grown poorest in Sn, and the site of Sn to that of Pt by 1.12 eV where it is poorest in Pt. At saturation the heat on Sn is 1.39 eV, with chemical potentials, counted from the elements at 0 K, of −0.46 eV for Te and −0.07 eV for Sn, in equilibrium with solid PtSnTe (structure by analogy). That heat depends on how stable solid PtSnTe really is, for which only a predicted structure was used. The higher the heat at saturation, the less dissolves.", "With the Te on Sn, relaxing moves the nearest atoms: 4 Pt by 0.04 Å outwards; 6 Sn by 0.06 Å outwards. The Te stays on the site, and as nearest neighbours has 4 Pt at 2.85 Å and 6 Sn at 3.30 Å. By the cell's stress and the host's bulk modulus, each atom of Te would swell the crystal by 5.2 Å³, or 23% of a mean atom's volume. This state has no moments, and no run started with one on the solute.", "On Pt the Te would change the volume by +27.9 Å³, and has 8 Sn at 3.04 Å.", "Its binding energy with a vacancy of Sn at 3.24 Å is 0.40 eV, so they attract. There the Te, which is on Sn, moves 0.23 Å towards the empty site. With other neighbours it is 0.34 eV for Pt at 2.81 Å. Each is counted from the solute and the vacancy in cells of their own, with every cell corrected for its strain. A lone vacancy takes 0.22 eV on Sn and 0.80 eV on Pt, in the growth for which the heat of solution is given. A kind that takes over 0.3 eV more than the cheapest is rare, and its binding doesn't count.", "A vacancy of Sn at 3.24 Å gains 0.40 eV beside the Te, and alone takes only 0.22 eV in the growth for which the heat of solution is given. So by these energies the Te would make its own vacancy, and dissolve more cheaply than the heat of solution says, which is for the lone atom.", "No site between the atoms was calculated. Each cell was relaxed again after the Te, or a lone vacancy's neighbour, had been pushed 0.3 Å off its place, so that no symmetry could hold it. That gained no more than 0.02 eV. A lower form may still have been missed. Zero-point motion and the entropy of vibrations are left out."]}, "run_times": {"this_property": ["Choice of a supercell: 2 s on 16 vCPUs (Intel Xeon).", "r²SCAN single point, 3 runs (3 atoms, 2,000 k-points): 8 to 9 s each on 4 vCPUs (Intel Xeon), summing to 25 s.", "r²SCAN single point, 12 runs: from 17 s (48 atoms, 3×3×3 k-mesh, spin-polarised) to 2.4 min (47 atoms, 3×3×3 k-mesh, spin-polarised) on 16 vCPUs, summing to 12 min.", "r²SCAN relaxation in a fixed cell, 18 runs (3×3×3 k-mesh): from 11 s to 6.2 min (both of those: 47 atoms, 5 steps) on 16 vCPUs, summing to 21 min.", "Together these used 8.7 vCPU-hours.", "Its runs, timed or not, include those on the perfect crystal, but not any shared ones behind its elements' energies and its competing phases."]}}